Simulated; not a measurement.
{"formula": "BSb", "space_group": "F-43m", "property": "the gap and the moments in a hybrid functional", "method": {"name": "a hybrid functional, starting from the crystal as relaxed in r²SCAN", "program": "dft", "settings": {"hybrid": "r2SCAN0"}, "run_in": "r²SCAN0", "as_run": ["The DFT code calculated the crystal as relaxed in r²SCAN, with no atom moved, in r²SCAN0, which has 25% exact exchange at every range, with the rest of exchange and correlation from r²SCAN."], "in_general": "Bands and any moments are made self-consistent in the hybrid from the ground state's magnetic order, with atoms held and without spin–orbit coupling. The less a crystal screens, the more exact exchange it needs. In our tests against 125 nonmagnetic solids' measured gaps, HSE06 was mostly nearer where PBE0 gave under 5 eV, which averaged 0.5 too wide. PBE0 was nearer above. Beyond 6.5 eV both fell short. The DFT code gives the levels and the moments, and our own scripts find the band edges among them."}, "notes": ["The DFT code calculated the crystal as relaxed in r²SCAN, with no atom moved, in r²SCAN0, which has 25% exact exchange at every range, with the rest of exchange and correlation from r²SCAN."], "structure": {"cell": {"a": 5.248}, "sites": [["B", "4a", 0, 0, 0], ["Sb", "4c", 0.25, 0.25, 0.25]], "relaxed_in": "r²SCAN", "starting_structure": "a calculated one from the Materials Project"}, "values": {"band_gap_by_r²SCAN0_in_eV": 1.94}, "notes_on_the_results": {"notes": ["Band gap (r²SCAN0): 1.94 eV, indirect, from Γ to X. The least direct gap is 4.25 eV, at Γ. r²SCAN's own gap is 0.86 eV, and its least direct gap is 2.85 eV."]}, "run_times": {"this_calculation": ["r²SCAN0 single point (2 atoms, 432 k-points): 7 s on 16 vCPUs (Intel Xeon).", "r²SCAN0 single point with band energies, 2 runs (2 atoms, 432 k-points, bands at 1 k-point): 21 to 22 s each on 16 vCPUs (Intel Xeon).", "Together these used 13 vCPU-minutes."]}}